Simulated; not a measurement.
{"formula": "Ti6Mo2Zn", "space_group": "C2/m", "property": "plasma frequency and Fermi velocity", "method": {"name": "r²SCAN", "program": "The DFT code and BoltzTraP2 26.3.1", "known_error": "In our tests on 28 metals, its plasma frequencies missed the measured ones by 13% in the median and were mostly too high, most of all in the magnets Fe and FeSn, at 1.7 and 2.6 times the measured."}, "notes": ["BoltzTraP2 interpolated the bands from 8451 irreducible k-points. The sums over the Fermi surface are at 300 K, without spin–orbit coupling. The plasma frequency is Drude's, unscreened. All electrons are taken to have one mean free path λ, which isn't calculated. Correlations that make electrons heavier are left out.", "These are the figures of the magnetic order that is given, and can change much with that order.", "The remaining notes are on the crystal's structure and ground state.", "r²SCAN can give a metal moments that are too large, or that the real one lacks, and can choose the wrong order."], "structure": {"cell": {"a": 9.77, "b": 4.431, "c": 8.342, "beta": 125.5}, "sites": [["Ti", "4i", 0.0149, 0, 0.34], ["Ti", "4i", 0.3262, 0, 0.1148], ["Ti", "4i", 0.3236, 0, 0.7611], ["Mo", "4i", 0.3451, 0, 0.4505], ["Zn", "2a", 0, 0, 0]], "relaxed_in": "r²SCAN", "starting_structure": "a calculated one from the Alexandria database"}, "values": {"plasma_frequency_eV": 2.28, "rms_fermi_velocity_1e5_m_per_s": 1.99, "resistivity_times_mean_free_path_1e-16_ohm_m2": 20.4, "lowest_plasma_frequency_eV": 2.0, "highest_plasma_frequency_eV": 2.52, "resistivity_times_mean_free_path_along_best_axis_1e-16_ohm_m2": 17.2, "resistivity_times_mean_free_path_along_worst_axis_1e-16_ohm_m2": 25.4, "spin_polarisation_of_current_percent": -1}, "ground_state": {"method": "r²SCAN", "program": "dft", "energy_above_hull_meV_per_atom": 27, "magnetic_order": "ferromagnetic"}, "notes_on_the_results": {"notes": ["The plasma frequency is 2.52 eV at 12° from the normal to the ab plane, 2.31 at 12° from a and 2.00 along b, with a root mean square of 2.28.", "The resistivity times λ is 17.2 × 10⁻¹⁶ Ω m² at 17° from c, 20.2 at 17° from the normal to the bc plane and 25.4 along b, with a harmonic mean of 20.4.", "The mean plasma frequency is 1.60 eV for the majority spin and 1.62 eV for the minority spin, which add in squares. In these sums the two spins have 0.39 and 0.43 states per eV and atom, with root-mean-square velocities of 2.02 and 1.97 × 10⁵ m/s. With one relaxation time, the current's spin polarisation is 1%, in favour of the minority spin."]}, "run_times": {"this_property": ["r²SCAN single point with band energies, 23 runs (9 atoms, 768 k-points, spin-polarised): from 42 s (bands at 414 k-points) to 60 s (bands at 768 k-points) on 16 vCPUs (AMD EPYC), summing to 18 min.", "BoltzTraP2, band interpolation and Boltzmann transport, 4 runs (9 atoms, 14 bands): from 6 s (163 irreducible k-points) to 38 s (2,806 irreducible k-points) on 4 vCPUs (Intel Xeon), summing to 59 s.", "BoltzTraP2, band interpolation and Boltzmann transport (9 atoms, 14 bands, 8,451 irreducible k-points): 3.5 min on 32 vCPUs (AMD EPYC).", "Together these used 6.9 vCPU-hours."]}}